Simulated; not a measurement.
{"formula": "TaCo2B", "space_group": "P2_1/c", "property": "surface energy and work function", "of": {"face": "(0 1 1)", "termination": "B, with Co at 0.14 Å beneath it as cut"}, "method": {"name": "r²SCAN on a slab", "program": "dft", "known_error": "In our r²SCAN tests on four faces of Fe and Ni, work functions were 0.25 to 1.0 eV too low, and Fe's mean surface energy matched measurement; other magnets' are untested."}, "notes": ["The slab was started in the crystal's magnetic order, and no other was tried at the face.", "The surface stress is rough: in our test on one face of a metal, it went from 0.8 to 1.9 N/m with the mesh and the thickness.", "The moments are sizes, for each element's outermost atoms, however deep those lie. Each is within a sphere whose radius is about 0.4 of its atom's shortest bond, so a change in that bond at the face changes the value by that alone.", "The slab is bare and stoichiometric. A learned potential (PET-OMat) chose its cut and starting positions, from which r²SCAN relaxed it. A reconstruction may have been missed, and no other thickness was tried.", "The values leave out spin–orbit coupling.", "The remaining notes are on the crystal's structure and ground state.", "r²SCAN puts the magnetic metals Cr, Fe and Co too low in energy beside many of their compounds, so one that has been made can seem unstable, most of all where that element is among its competing phases.", "r²SCAN can give a metal moments that are too large, or that the real one lacks, and can choose the wrong order."], "values": {"surface_energy_J_per_m2": 3.02, "work_function_eV": 4.69, "tensile_surface_stress_averaged_over_directions_N_per_m": 2.5, "outer_atoms_move_out_from_slab_middle_A": {"B": -0.21}, "moment_within_spheres_of_topmost_atoms_μB": {"Co": 1.24}, "their_moment_within_spheres_in_the_crystal_μB": {"Co": 0.59}}, "structure": {"cell": {"a": 4.576, "b": 6.387, "c": 6.232, "beta": 110.31}, "sites": [["Ta", "4e", 0.1165, 0.2328, 0.0286], ["Co", "4e", 0.2843, 0.556, 0.8464], ["Co", "4e", 0.3038, 0.5555, 0.3009], ["B", "4e", 0.4505, 0.7247, 0.6145]], "relaxed_in": "r²SCAN", "starting_structure": "a calculated one from the Materials Cloud three-dimensional crystals database, as copied in the data set Massive Atomic Diversity", "slab": {"atoms": 96, "thickness_A": 12.9, "surface_cell": {"a": 8.94, "b": 9.15, "gamma": 104.1}}}, "ground_state": {"method": "r²SCAN", "program": "dft", "energy_above_hull_meV_per_atom": 27, "magnetic_order": "antiferromagnetic"}, "notes_on_the_results": {"notes": ["The cut breaks 25.2 Ta–Co (2.62 to 2.74 Å), 15.1 Co–B (2.09 to 2.14 Å), 10.1 Co–Co (2.50 to 2.61 Å), 10.1 Ta–Ta (3.13 to 3.14 Å) and 5.0 Ta–B (2.43 Å) bonds per nm², for the two new faces together.", "Another cut of this face gives 3.0 J/m²."]}, "run_times": {"this_property": ["The learned potential PET-OMat, first guess at the structure, which DFT may not use (32 atoms): 9 s on 4 vCPUs (AMD EPYC).", "The learned potential PET-OMat, screening and relaxations of candidate slabs, 3 runs (at most 96 atoms): from 53 s (1 face) to 3.0 min (8 faces) on 16 vCPUs (AMD EPYC), summing to 5.0 min.", "r²SCAN relaxation in a fixed cell, 5 runs (spin-polarised, cell with vacuum): from 2.8 min (64 atoms, 25 k-points, 6 steps) to 5.0 min (96 atoms, 20 k-points, 7 steps) on 16 vCPUs (AMD EPYC), summing to 20 min.", "r²SCAN single point, 8 runs (spin-polarised): from 2.3 min (32 atoms, 588 k-points) to 9.3 min (96 atoms, 42 k-points, cell with vacuum) on 16 vCPUs (AMD EPYC), summing to 32 min.", "Together these used 15 vCPU-hours.", "These runs were for 5 cuts of its faces together."]}}